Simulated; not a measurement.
{"formula": "NpFe", "space_group": "Fd-3m", "property": "orbital make-up of the electronic states", "method": {"name": "r²SCAN, with Löwdin's projections of the states", "program": "our DFT code", "known_error": "In our tests on 61 crystals, our DFT code and VASP agreed within 0.05 eV on a centre and 1 point on a share nine times in ten, but another choice of orbitals often changes a share by 10 to 60% of itself, and typically moves a centre by 0.1 eV, or by 0.3 for an early metal's d and 0.7 for a metal's p."}, "notes": ["Our DFT code projects the states on free atoms' orbitals, made orthogonal by Löwdin's method, and our own script averages over energy, so counts and shares are approximate.", "A shell's centre is the mean energy of the middle 80% of its filled states, over all its element's atoms, and its marks are the means around their 10% and 90% points. Its count includes its share of the bonds, so a formally empty shell has one too.", "Energies are from the Fermi level, and states are counted down to −12 eV, or −17 for Np 6d. A shell may have gaps between its marks, so its centre is a mean and needn't be a level. Weight in a distant band can pull a mark far out, and the centre too.", "In reality the 5f states of Np are much changed by spin–orbit coupling and by correlation, which are left out, so their figures are only a rough guide.", "Densities of states are of both spins, and are converged to about 5%, except beside narrow peaks and in dips. Those at the Fermi level are averaged over about 0.1 eV, so beside a steep edge they take in its tail.", "The rest of the states lies in shells that aren't named, such as most elements' outer s, or in no orbital, as between the atoms. Most metals' empty p shells aren't projected on, so their neighbours' counts and shares take in part of that weight.", "The d shell of Np is wide enough to take in part of the neighbours' states, so its weight in the filled states and at the Fermi level can be too high.", "The remaining notes are on the crystal's structure and ground state.", "r²SCAN puts the magnetic metals Cr, Fe and Co too low in energy beside many of their compounds, so one that has been made can seem unstable, most of all where that element is among its competing phases.", "A partly filled 5f shell has several states in r²SCAN, and a calculation can end in one that is up to 0.1 eV per atom above the lowest, with another gap and another ranking of the magnetic orders. In our tests, r²SCAN's volumes for metals with moments on uranium, plutonium or americium ran from 6% too small to 15% too large.", "The ground state's moments on neptunium are the spins alone, without the orbital moments that spin–orbit coupling brings. The real moments on neptunium, and their order, may be quite different, and in many such metals they vanish.", "DFT can miss strong correlation in the 5f bands of neptunium, so the real states at the Fermi level may be quite different.", "r²SCAN can give a metal moments that are too large, or that the real one lacks, and can choose the wrong order."], "structure": {"origin_choice": 2, "cell": {"a": 6.307}, "sites": [["Np", "8a", 0.125, 0.125, 0.125], ["Fe", "8b", 0.375, 0.375, 0.375]], "relaxed_in": "r²SCAN", "starting_structure": "a calculated one from the Alexandria database"}, "values": {"filled_shells": {"Np 6d": {"electrons_per_atom": 3.0, "centre_eV": -2.76, "lower_mark_eV": -4.6, "upper_mark_eV": -0.8}, "Np 5f": {"electrons_per_atom": 4.2, "centre_eV": -1.3, "lower_mark_eV": -2.7, "upper_mark_eV": -0.3}, "Fe 3d": {"electrons_per_atom": 6.6, "centre_eV": -2.62, "lower_mark_eV": -4.0, "upper_mark_eV": -0.8}}, "states_at_the_fermi_level_per_eV_per_atom": 0.77, "mean_states_per_eV_per_atom_in_ranges_from_the_fermi_level": {"−1.5 to 0 eV": 1.55, "−0.3 to 0 eV": 1.08, "0 to 0.3 eV": 1.1, "0 to 1.5 eV": 2.22}, "shares_at_the_fermi_level_percent": {"Np 5f": 67, "Fe 3d": 22, "Np 6d": 6, "the rest": 4}, "states_at_the_fermi_level_per_eV_per_atom_of_its_element": {"Np 6d": 0.097, "Np 5f": 1.04, "Fe 3d": 0.34}}, "ground_state": {"method": "r²SCAN", "program": "our DFT code", "energy_above_hull_meV_per_atom": 29, "magnetic_order": "ferrimagnetic"}, "notes_on_the_results": {"notes": ["Within 1.5 eV of the Fermi level the density of states, per eV and atom and averaged over about 0.1 eV, is highest (3.81) at +1.00 eV. Within 1.5 eV of the Fermi level it is lowest (0.73) at +0.05 eV."]}, "run_times": {"this_property": ["Our DFT code, r²SCAN single point with density of states (4 atoms, 10×10×10 k-mesh, 18×18×18 k-mesh for the density of states, spin-polarised): 48 s on 4 vCPUs (Intel Xeon)."]}}